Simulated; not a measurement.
{"formula": "EuY2TaO7", "space_group": "Cmcm", "property": "Mössbauer parameters", "of": {"nucleus": "151Eu"}, "method": {"name": "r²SCAN", "program": "dft", "known_error": "In our tests its isomer shifts missed 26 measured ones by 1.3 mm/s on average, of a range of 14."}, "notes": ["The parameters are for atoms at rest. Velocities are for the γ ray of 21.54 keV. The coupling is eQVzz, for the ground level's tabulated quadrupole moment Q of +903 mb (Stone, IAEA, INDC(NDS)-0833, 2021).", "The isomer shift is against EuF₃, from the density at the nucleus by a straight line that is fitted to the measured shifts of 26 sites. It spreads the shifts of Eu(II) about half as widely again as they are measured. For Eu(III) it has held only in oxides and a fluoride. Beside Cl and Br, r²SCAN left that ion partly divalent, and its shift 4 mm/s too low. We haven't compared this nucleus's calculated couplings with measured ones.", "Spin–orbit coupling is left out, which can move the gradients at and beside Eu and Ta. In our tests it moved some heavy elements' by next to nothing, and Bi's in Bi₂Se₃ by over half.", "The gradients are those of the magnetic state, whose order, uneven filling of the orbitals or slight distortion can give a site a gradient or an asymmetry that the structure's symmetry forbids.", "The remaining notes are on the crystal's structure and ground state.", "r²SCAN puts Eu's filled 4f levels too high, which narrows the gap of a compound of divalent Eu or closes it, and its volume can be 5% too small. It also binds trivalent Eu too weakly, by about 0.6 eV for each Eu atom beyond its usual error, in our test against measurement.", "Beside the open 4f shell of trivalent Ce, Eu or Yb, the gap in r²SCAN usually opens at the 4f levels, and was 4 to 8 times too narrow in our tests on five oxides.", "r²SCAN can choose the wrong magnetic order, or give one to a crystal that really has none."], "caution": "The crystal's structure or ground state is in some doubt; see the notes after the results.", "values": {"sites": {"Eu": {"isomer_shift_mm_per_s": -0.1, "quadrupole_coupling_mm_per_s": null}}}, "structure": {"cell": {"a": 7.462, "b": 10.497, "c": 7.512}, "sites": [["Eu", "4a", 0, 0, 0], ["Y", "8g", 0.2331, 0.2669, 0.25], ["Ta", "4b", 0, 0.5, 0], ["O", "4c", 0, 0.1392, 0.25], ["O", "4c", 0, 0.4352, 0.25], ["O", "4c", 0, 0.8672, 0.25], ["O", "16h", 0.1941, 0.3744, 0.5322]], "relaxed_in": "r²SCAN", "starting_structure": "a guess, made by putting other elements into another crystal's structure, and relaxing or resizing it with learned potentials"}, "ground_state": {"method": "r²SCAN", "program": "dft", "energy_above_hull_meV_per_atom": 0, "magnetic_order": "ferromagnetic", "kind_of_order_is_decided_in_this_method": false}, "notes_on_the_results": {"notes": ["At Eu the calculation gives a quadrupole coupling eQVzz of −21.80 mm/s, from Vzz = −17.3 at 29° to its shortest bond (to O) and η = 0.87, with Vzz in 10²¹ V/m².", "No quadrupole coupling is given as a value, since the f shell isn't half full, and this calculation can't be relied on for which of its orbitals are filled.", "No hyperfine field is given, since in our tests at Eu and Gd its contact part was 3 to 8 times the whole measured field.", "The remaining notes are on the crystal's structure and ground state.", "Its Eu has a moment of about 6 μB, which marks it as trivalent, or nearly so. The real trivalent ion has no moment in its ground state, since its orbital moment, which is left out here, cancels its spin. r²SCAN also puts its one empty majority-spin 4f level at or just above the Fermi level, which closes any real gap or makes it far too narrow.", "The magnetic order is undecided, since the lowest states are too close to rank with confidence.", "The gap depends on the order: in r²SCAN and on the same k-points, another state, with opposed spins and no net moment, has a gap that is 0.10 eV wider."]}, "run_times": {"this_property": ["r²SCAN single point with electric field gradients (22 atoms, 192 k-points, spin-polarised): 66 s on 16 vCPUs (Intel Xeon)."]}}